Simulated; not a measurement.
{"formula": "Sr2MnMoO6", "space_group": "P2_1/c", "property": "refractive index and optical absorption", "method": {"name": "r²SCAN+U by independent particles, moved to HSE06's gap, without excitons, local fields, phonons or spin–orbit coupling", "program": "dft", "known_error": "We have no test on magnets, and in our tests on 54 other crystals with direct gaps over 1.2 eV, it missed the refractive index measured below the gap by 3% on average."}, "notes": ["In a magnet one shift for all transitions is crude, and those within an ion's own shell, which colour many such crystals, are missing.", "The onsets share the error of HSE06's gap. In our tests on 44 magnetic insulators of 3d metals, HSE06 missed the measured gap, mostly an edge of absorption, by 0.7 eV on average, and was usually too wide.", "The remaining notes are on the crystal's structure and ground state.", "In our tests on oxides of divalent Mn or Ni, the gap in r²SCAN with a U was mostly too narrow, by up to 1.8 eV.", "r²SCAN+U can choose the wrong magnetic order, or give one to a crystal that really has none."], "values": {"refractive_index_at_long_wavelengths": 2.29, "electronic_permittivity": 5.24, "refractive_index_at_589_nm": 2.53, "refractive_index_at_589_nm_by_polarisation": {"nearly perpendicular to the bc plane": 2.51, "at 10° from c": 2.53, "along b": 2.54}, "birefringence_at_long_wavelengths": 0.008, "birefringence_at_589_nm": 0.034, "abbe_number": null, "onset_of_direct_absorption_at_1_per_μm_eV": 2.36, "onset_above_band_gap_eV": 0.22, "onset_of_direct_absorption_at_10_per_μm_eV": 2.51, "direct_absorption_at_589_nm_per_μm": 0, "efficiency_of_an_ideal_solar_cell_0.5_μm_thick_by_direct_absorption_percent": 13.1}, "structure": {"cell": {"a": 5.662, "b": 5.676, "c": 9.788, "beta": 125.23}, "sites": [["Sr", "4e", 0.2542, 0.0281, 0.7495], ["Mn", "2a", 0, 0, 0], ["Mo", "2d", 0.5, 0, 0.5], ["O", "4e", 0.2011, 0.0127, 0.2642], ["O", "4e", 0.2655, 0.7046, 0.0321], ["O", "4e", 0.3317, 0.2316, 0.0339]], "relaxed_in": "r²SCAN+U (U = 1.7 eV on Mn and 2.7 eV on Mo)", "starting_structure": "a measured one from the Crystallography Open Database"}, "ground_state": {"method": "r²SCAN+U", "program": "dft", "energy_above_hull_meV_per_atom": 0, "magnetic_order": "antiferromagnetic"}, "notes_on_the_results": {"notes": ["Every transition is moved up by 0.80 eV, which makes the least direct gap 2.16 eV, as in HSE06. The band gap in HSE06 is 2.14 eV, and without phonons nothing is absorbed between the two.", "The transition across r²SCAN+U's least direct gap is forbidden or nearly so: its Kane energy 2|p|²/m is under 0.01 eV. The first transition at that point whose mean Kane energy is 1 eV or more lies 2.46 eV higher.", "Some polarisation reaches 1 per μm at 2.31 eV, and at 2.42 eV all of them do, a spread of 0.11 eV.", "Up to 9 eV, the mean ε₂, smoothed, has peaks of 3.7 at 2.7 eV, 8.6 at 5.0 eV and 3.6 at 6.5 eV.", "The mean index rises by 0.5267 from 656 to 486 nm, for an Abbe number of 2.9, which doesn't count, since the crystal absorbs at or near those wavelengths.", "Sunlight (AM1.5G) offers 11.8 mA/cm² above the band gap of 2.14 eV, of which a film 500 nm thick on a mirror, with no reflection at its front, absorbs 7.8. With only the radiative loss of a perfect absorber with that gap, a film's efficiency would be 13.1%."]}, "run_times": {"this_property": ["HSE06 single point with band energies (40 atoms, 18 k-points, bands at 5 k-points, spin-polarised): 6.9 min on 32 vCPUs (AMD EPYC).", "r²SCAN+U single point with independent-particle optics, 2 runs (40 atoms, 80 k-points, spin-polarised): 55 s (1 k-point for the optics, 131 empty bands) and 37 min (193 empty bands) on 16 vCPUs (AMD EPYC).", "Together these used 14 vCPU-hours."]}}